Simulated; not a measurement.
{"formula": "NaIO4", "space_group": "I4_1/a", "property": "the electronic and static permittivities, Born charges and optical vibrations at Γ", "method": {"name": "the dielectric response, starting from the crystal as relaxed in PBE0", "program": "our DFT code", "run_in": "PBE0", "as_run": ["Our DFT code calculated the response to a field and the vibrations at Γ by perturbation theory in PBE0, for the relaxed crystal. The force constants come from a coarser k-mesh than usual, and are corrected by the change that r²SCAN shows between the two."], "by_quantity": ["birefringence: PBE0, of the electrons alone, at long wavelengths; in size", "refractive index: PBE0, of the electrons alone, at long wavelengths"], "in_general": "Perturbation theory gives the electronic permittivity and, except in most magnets, the Born charges. Where it can't take the ground state's functional, another stands in. Harmonic vibrations give the ions' part. Against measurements, r²SCAN's electronic permittivity was typically 5% off (HSE06's 2%), at worst 31% high or 66% low, and the top frequency 3%. Across 120 crystals, r²SCAN's static permittivity was typically 4% off below 20, and 21% above. Our DFT code gives the electrons' response and force constants. A repeat uses VASP. Our own scripts take slopes where runs give only forces or Berry phases, impose symmetry and sum rules, find the modes, and apply Gonze and Lee's formulas."}, "notes": ["Our DFT code calculated the response to a field and the vibrations at Γ by perturbation theory in PBE0, for the relaxed crystal. The force constants come from a coarser k-mesh than usual, and are corrected by the change that r²SCAN shows between the two."], "structure": {"origin_choice": 2, "cell": {"a": 5.374, "c": 11.96}, "sites": [["Na", "4a", 0, 0.25, 0.125], ["I", "4b", 0, 0.25, 0.625], ["O", "16f", 0.1489, 0.018, 0.7054]], "relaxed_in": "PBE0", "starting_structure": "a measured one from the Crystallography Open Database"}, "values": {"electronic_permittivity": 2.72, "static_permittivity": 8.4, "refractive_index": 1.649, "birefringence": 0.036, "lowest_optical_vibration_at_Γ_in_cm⁻¹": 91, "highest_vibration_at_Γ_without_the_longitudinal_shift_in_cm⁻¹": 876, "highest_vibration_at_Γ_with_the_longitudinal_shift_in_cm⁻¹": 901}, "notes_on_the_results": {"notes": ["Electronic permittivity ε∞, with the ions held: 2.68 in the plane of a and b and 2.80 along c, with a mean of 2.72. Well below the gap and above the vibrations, the mean gives a refractive index of 1.649, and the birefringence is 0.036, with the higher index for a field along c.", "Born charges in e, as means over directions: Na +1.30, I +3.64 (principal values +3.36, +3.36 and +4.22), O −1.24 (principal values −1.65, −1.09 and −0.97).", "Static permittivity, with the ions free and the cell held: 8.18 in the plane of a and b and 8.94 along c, with a mean of 8.43. Of the 5.71 that the ions add to the mean, 2.16 comes from the vibration at 121 cm⁻¹ (kinetic energy 71% O and 29% Na), 1.09 from that at 100 cm⁻¹ (89% Na) and 0.86 from that at 134 cm⁻¹ (60% Na and 34% O). The polar vibrations' mean frequency, weighted by what each adds and taken over inverse squares, is 132 cm⁻¹.", "Optical vibrations at Γ, without the longitudinal shift, run from 91 to 876 cm⁻¹, and number 33. The lowest one's kinetic energy is 69% I, 19% O and 12% Na, and the highest one's 84% O and 16% I. With the field that a long polar wave brings, the highest frequency in any direction is 901 cm⁻¹."]}, "run_times": {"this_calculation": ["Our DFT code, PBE0 DFPT Γ-point phonons with their ground state (12 atoms, 32 k-points): 7.5 min on 16 vCPUs (Intel Xeon).", "Our DFT code, r²SCAN DFPT Γ-point phonons with their ground state, 2 runs (12 atoms): 37 s (32 k-points) and 87 s (75 k-points) on 16 vCPUs.", "Our DFT code, PBE0 single point (12 atoms, 32 k-points): 15 s on 16 vCPUs (AMD EPYC).", "Our DFT code, PBE0 DFPT permittivity and Born charges with their ground state (12 atoms, 32 k-points): 4.8 min on 16 vCPUs (AMD EPYC).", "Together these used 3.9 vCPU-hours."]}}